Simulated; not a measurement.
{"formula": "RbNbH2Cl8", "space_group": "P-1", "property": "orbital make-up of the electronic states", "method": {"name": "r²SCAN+rVV10, with Löwdin's projections of the states", "program": "our DFT code", "known_error": "In our tests on 61 crystals, our DFT code and VASP agreed within 0.05 eV on a centre and 1 point on a share nine times in ten, but another choice of orbitals often changes a share by 10 to 60% of itself, and typically moves a centre by 0.1 eV, or by 0.3 for an early metal's d and 0.7 for a metal's p."}, "notes": ["Our DFT code projects the states on free atoms' orbitals, made orthogonal by Löwdin's method, and our own script averages over energy, so counts and shares are approximate.", "A shell's centre is the mean energy of the middle 80% of its filled states, over all its element's atoms, and its marks are the means around their 10% and 90% points. Its count includes its share of the bonds, so a formally empty shell has one too.", "Energies are from the valence-band top, and states are counted down to −12 eV, or −17 for Rb 4p, Nb 4d and Cl 3p. A shell may have gaps between its marks, so its centre is a mean and needn't be a level. Weight in a distant band can pull a mark far out, and the centre too.", "The shares of the highest filled and the lowest empty state are means over any states that are degenerate with them. Those within 0.3 eV can differ, since a flatter band nearby can outweigh that state.", "The rest of the states lies in shells that aren't named, such as most elements' outer s, or in no orbital, as between the atoms. Most metals' empty p shells aren't projected on, so their neighbours' counts and shares take in part of that weight.", "These states are calculated without spin–orbit coupling, which would split Rb 4p.", "The remaining notes are on the crystal's structure and ground state.", "The gap of a halide in r²SCAN+rVV10 is typically 25 to 35% too narrow, by our tests."], "caution": "The crystal's structure or ground state is in some doubt; see the notes after the results.", "structure": {"cell": {"a": 6.168, "b": 6.567, "c": 8.088, "alpha": 75.25, "beta": 77.8, "gamma": 85.82}, "sites": [["Rb", "1a", 0, 0, 0], ["Nb", "1g", 0, 0.5, 0.5], ["H", "2i", 0.43, 0.2905, 0.1891], ["Cl", "2i", 0.0569, 0.5261, 0.7748], ["Cl", "2i", 0.1799, 0.8231, 0.3684], ["Cl", "2i", 0.3427, 0.314, 0.4582], ["Cl", "2i", 0.4863, 0.2331, 0.0423]], "relaxed_in": "r²SCAN+rVV10", "starting_structure": "a calculated one from the Alexandria database"}, "values": {"filled_shells": {"Rb 4p": {"electrons_per_atom": 6.0, "centre_eV": -8.58, "lower_mark_eV": -8.6, "upper_mark_eV": -8.6}, "Nb 4d": {"electrons_per_atom": 3.4, "centre_eV": null, "lower_mark_eV": null, "upper_mark_eV": -2.2}, "H 1s": {"electrons_per_atom": 0.4, "centre_eV": -4.9, "lower_mark_eV": -5.1, "upper_mark_eV": -4.4}, "Cl 3p": {"electrons_per_atom": 5.4, "centre_eV": -1.48, "lower_mark_eV": -3.7, "upper_mark_eV": -0.2}}, "shares_within_0.3_eV_of_the_valence_band_top_percent": {"Cl 3p": 99}, "shares_within_0.3_eV_of_the_conduction_band_bottom_percent": {"Nb 4d": 67, "Cl 3p": 28, "the rest": 4}, "shares_of_the_highest_filled_state_percent": {"Cl 3p": 99}, "shares_of_the_lowest_empty_state_percent": {"Nb 4d": 68, "Cl 3p": 25, "H 1s": 1, "the rest": 6}}, "ground_state": {"method": "r²SCAN+rVV10", "program": "our DFT code", "energy_above_hull_meV_per_atom": 27, "magnetic_order": "none"}, "notes_on_the_results": {"notes": ["Part of Nb 4d lies far down, among the s bands, which pull its lower mark down to −11.1 eV, and can pull its centre too, which comes out at −3.41 eV, so neither is given as a value.", "The highest energy at which Rb 4p holds most of the states is −8.54 eV, and the next band begins 3.35 eV above that.", "The remaining notes are on the crystal's structure and ground state.", "The crystal's strongest bonds, judged by their lengths, formed layers before its relaxation, and now form a three-dimensional network."]}, "run_times": {"this_property": ["Our DFT code, r²SCAN+rVV10 single point with density of states (12 atoms, 4×4×4 k-mesh, 648-point k-mesh for the density of states): 60 s on 16 vCPUs (Intel Xeon)."]}}